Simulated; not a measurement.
{"formula": "Ag3ZnAl3", "space_group": "R3m", "property": "orbital make-up of the electronic states", "method": {"name": "r²SCAN, with Löwdin's projections of the states", "program": "our DFT code", "known_error": "In our tests on 61 crystals, our DFT code and VASP agreed within 0.05 eV on a centre and 1 point on a share nine times in ten, but another choice of orbitals often changes a share by 10 to 60% of itself, and typically moves a centre by 0.1 eV, or by 0.3 for an early metal's d and 0.7 for a metal's p."}, "notes": ["Our DFT code projects the states on free atoms' orbitals, made orthogonal by Löwdin's method, and our own script averages over energy, so counts and shares are approximate.", "A shell's centre is the mean energy of the middle 80% of its filled states, over all its element's atoms, and its marks are the means around their 10% and 90% points. Its count includes its share of the bonds, so a formally empty shell has one too.", "In our tests against measurement (in arXiv:1505.05245 and arXiv:2007.11150), r²SCAN put the d states of Zn and Cd 1.6 to 3.2 eV too high.", "Energies are from the Fermi level, and states are counted down to −12 eV, or −17 for Zn 3d and Al 3p. A shell may have gaps between its marks, so its centre is a mean and needn't be a level. Weight in a distant band can pull a mark far out, and the centre too.", "Densities of states are of both spins, and are converged to about 5%, except beside narrow peaks and in dips. Those at the Fermi level are averaged over about 0.1 eV, so beside a steep edge they take in its tail."], "caution": "Some of these results are doubtful; see the notes after them.", "structure": {"cell": {"a": 8.723, "c": 5.456}, "sites": [["Ag", "9b", 0.1589, 0.8411, 0], ["Zn", "3a", 0, 0, 0.7431], ["Al", "9b", 0.1578, 0.8422, 0.4978]], "relaxed_in": "r²SCAN", "starting_structure": "a calculated one from the Alexandria database"}, "values": {"filled_shells": {"Ag 4d": {"electrons_per_atom": 9.7, "centre_eV": -5.94, "lower_mark_eV": -7.1, "upper_mark_eV": -4.8}, "Zn 3d": {"electrons_per_atom": 9.9, "centre_eV": -8.03, "lower_mark_eV": -8.4, "upper_mark_eV": -7.4}, "Al 3p": {"electrons_per_atom": 2.6, "centre_eV": -3.93, "lower_mark_eV": -8.1, "upper_mark_eV": -0.8}}, "states_at_the_fermi_level_per_eV_per_atom": 0.21, "mean_states_per_eV_per_atom_in_ranges_from_the_fermi_level": {"−1.5 to 0 eV": 0.28, "−0.3 to 0 eV": 0.22, "0 to 0.3 eV": 0.21, "0 to 1.5 eV": 0.29}, "shares_at_the_fermi_level_percent": {"Al 3p": 49, "Ag 4d": 7, "the rest": 43}, "states_at_the_fermi_level_per_eV_per_atom_of_its_element": {"Ag 4d": 0.036, "Zn 3d": 0.006, "Al 3p": 0.24}}, "ground_state": {"method": "r²SCAN", "program": "our DFT code", "energy_above_hull_meV_per_atom": 86, "magnetic_order": "none"}, "notes_on_the_results": {"notes": ["Within 1.5 eV of the Fermi level the density of states, per eV and atom and averaged over about 0.1 eV, is highest (0.39) at +0.90 eV. Within 1.5 eV of the Fermi level it is lowest (0.21) at the Fermi level.", "The rest of the states lies in shells that aren't named, such as most elements' outer s, or in no orbital, as between the atoms. At the Fermi level it is so large that the named shells are a poor description. Most metals' empty p shells aren't projected on, so their neighbours' counts and shares take in part of that weight."]}, "run_times": {"this_property": ["Our DFT code, r²SCAN single point with density of states (7 atoms, 8×8×8 k-mesh, 15×15×15 k-mesh for the density of states): 23 s on 16 vCPUs (AMD EPYC)."]}}